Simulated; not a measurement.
{"material": "amorphous Ba₀.₆Al₀.₄O₁.₂ on InGaAs₂", "family": "amorphous insulators on silicon, germanium and other cubic channels", "design": {"channel": "InGaAs2", "host": "Ba", "guest": "Al", "share": 0.4, "nitrogen": 0}, "what": "one periodic stack of amorphous Ba₀.₆Al₀.₄O₁.₂ and InGaAs₂(001), with two interfaces", "formula": "Al26Ba39Ga24In24As40O90", "method": "A stack is periodic, with two abrupt interfaces on InGaAs₂(001), and has no native oxide, interlayer, hydrogen or fixed charge. Both of the channel's faces end in Ga and In. The insulator has just enough extra anions to take the electrons of the faces' cut bonds. The channel is an unstrained, ordered cell of eight atoms, and not a random alloy. The insulator was melted and quenched between the faces by the learned potential PET-MAD, with every mass set to 25 u, under restraints that keep the channel whole, its back bonds free of anions, the anions apart and the film unpolarised. Then r²SCAN relaxed it for up to about eight steps at one k-point, with the channel's inner planes held, and lined up the two sides by the potentials at their atoms. The insulator's edges are medians over 6 cells of the glass alone, which PET-MAD quenched and r²SCAN relaxed. They are from PBE0 with 1/ε∞ of exact exchange, in one snapshot of PET-MAD's zero-point and 300 K vibrations. The channel's edges are HSE06's at r²SCAN's lattice, with the valence edge raised as spin–orbit coupling raises r²SCAN's. The code is our DFT code, but for the channel's lattice and spin–orbit shift and the glass's ε∞, which are VASP's.", "check_against_measurements": {"summary": "This method failed its check, against internal photoemission from one group on 12 channels and photoemission from seven groups on silicon. Between channels, a change in the insulator's conduction edge over the channel's valence edge was 0.68 eV off (root mean square), where 0.5 was allowed and predicting no change gives 0.70. A change of insulator was 0.69 eV off for electrons, against 0.64, and 0.87 for holes, against 0.92. Without silica, both were about twice as far off as predicting no change. Against internal photoemission, the conduction edges of insulators other than silica lay 0.5 eV too low on silicon, on average, and 0.5 eV too high on germanium. Barriers for holes were 0.7 eV too high on average, and Al₂O₃'s and HfO₂'s on silicon 0.9 to 2.3 eV too high. Nine of the alloy channels weren't compared, SiGe among them. The channel's gap, which the barrier for electrons subtracts, is unchecked, as are the density, the permittivity and the bonds.", "properties": {}}, "caveats": ["The potential feels no long-range field, and it sets where the ions near the interface end up, and so the interface's dipole. Melting eight pairs again in r²SCAN moved their mean barriers by up to 0.7 eV, and the standard errors leave that out.", "A stack has a gap if r²SCAN gives it over 0.3 eV at its one k-point. The others are averaged in, and the mean is unsound if they are the majority.", "By our own rule, a cell is partly crystallised if its cations' strongest Bragg peak is over half a perfect crystal's. Glassy ones have 0.15 to 0.4 of it, and some lie between.", "The hybrid's gaps of these glasses can miss those of real films by about 2 eV either way. Silica's is 9.9 eV against a measured 8.9 (Afanas'ev and Stesmans, 2000)."], "this_stack": {"electron_barrier_ev": 2.237, "hole_barrier_ev": 2.599, "r2scan_gap_at_one_k_point_ev": 1.441}, "mean_of_all_stacks": {"electron_barrier_ev": 2.666, "hole_barrier_ev": 2.172, "percent_with_a_gap": 100.0}, "partly_crystallised": false, "strongest_bragg_peak_of_the_cations": 0.135, "mean_atom_of_the_channel_faces": {"bonds_to_insulator_anions": 2.062, "bonds_to_insulator_cations": 0.125, "bonds_along_the_face": 0.0, "share_with_under_four_bonds": 0.0}, "largest_force_left_ev_angstrom": 0.25, "quench_ps": 13.8, "structure_from_learned_potential": {"lattice_angstrom": [[11.782, 0.0, 0.0], [0.0, 11.782, 0.0], [0.0, 0.0, 37.064]], "sites_fractional": [["Ga", 0.9781, 0.0357, 0.3901], ["In", 0.244, 0.2607, 0.4137], ["Ga", 0.0038, 0.4976, 0.3958], ["In", 0.2455, 0.8396, 0.4022], ["Ga", 0.4972, 0.9909, 0.3978], ["In", 0.7854, 0.2839, 0.39], ["Ga", 0.4836, 0.4905, 0.3951], ["In", 0.7973, 0.8046, 0.3974], ["As", 0.1266, 0.3704, 0.3601], ["As", 0.3824, 0.135, 0.364], ["As", 0.098, 0.8944, 0.355], ["As", 0.3712, 0.6449, 0.3645], ["As", 0.6121, 0.377, 0.3561], ["As", 0.8786, 0.1441, 0.3468], ["As", 0.6183, 0.8699, 0.3587], ["As", 0.8899, 0.6371, 0.3589], ["Ga", 0.0132, 0.2626, 0.3155], ["In", 0.2578, 0.0111, 0.3189], ["Ga", 0.0011, 0.7495, 0.3164], ["In", 0.2551, 0.505, 0.3207], ["Ga", 0.4978, 0.2457, 0.3187], ["In", 0.7435, 0.9961, 0.3162], ["Ga", 0.4972, 0.7459, 0.3194], ["In", 0.7526, 0.5078, 0.3186], ["As", 0.1151, 0.125, 0.2781], ["As", 0.385, 0.375, 0.2781], ["As", 0.1151, 0.625, 0.2781], ["As", 0.385, 0.875, 0.2781], ["As", 0.6151, 0.125, 0.2781], ["As", 0.885, 0.375, 0.2781], ["As", 0.6151, 0.625, 0.2781], ["As", 0.885, 0.875, 0.2781], ["Ga", 0.0, 0.0, 0.2384], ["In", 0.25, 0.25, 0.2384], ["Ga", 0.0, 0.5, 0.2384], ["In", 0.25, 0.75, 0.2384], ["Ga", 0.5, 0.0, 0.2384], ["In", 0.75, 0.25, 0.2384], ["Ga", 0.5, 0.5, 0.2384], ["In", 0.75, 0.75, 0.2384], ["As", 0.1151, 0.375, 0.1987], ["As", 0.385, 0.125, 0.1987], ["As", 0.1151, 0.875, 0.1987], ["As", 0.385, 0.625, 0.1987], ["As", 0.6151, 0.375, 0.1987], ["As", 0.885, 0.125, 0.1987], ["As", 0.6151, 0.875, 0.1987], ["As", 0.885, 0.625, 0.1987], ["Ga", 0.0, 0.25, 0.1589], ["In", 0.25, 0.0, 0.1589], ["Ga", 0.0, 0.75, 0.1589], ["In", 0.25, 0.5, 0.1589], ["Ga", 0.5, 0.25, 0.1589], ["In", 0.75, 0.0, 0.1589], ["Ga", 0.5, 0.75, 0.1589], ["In", 0.75, 0.5, 0.1589], ["As", 0.1151, 0.125, 0.1192], ["As", 0.385, 0.375, 0.1192], ["As", 0.1151, 0.625, 0.1192], ["As", 0.385, 0.875, 0.1192], ["As", 0.6151, 0.125, 0.1192], ["As", 0.885, 0.375, 0.1192], ["As", 0.6151, 0.625, 0.1192], ["As", 0.885, 0.875, 0.1192], ["Ga", 0.9935, 0.0056, 0.0826], ["In", 0.2511, 0.2508, 0.0785], ["Ga", 0.0009, 0.4996, 0.0798], ["In", 0.2573, 0.742, 0.0797], ["Ga", 0.4995, 0.9974, 0.0779], ["In", 0.7508, 0.2495, 0.0798], ["Ga", 0.5003, 0.5018, 0.0789], ["In", 0.7451, 0.7509, 0.0763], ["As", 0.1219, 0.3829, 0.0387], ["As", 0.3887, 0.1286, 0.0369], ["As", 0.1088, 0.8756, 0.0485], ["As", 0.3882, 0.6213, 0.0346], ["As", 0.6224, 0.3832, 0.0403], ["As", 0.8804, 0.1179, 0.0407], ["As", 0.6008, 0.8702, 0.0329], ["As", 0.8836, 0.6164, 0.0389], ["Ga", 0.0002, 0.248, 0.0055], ["In", 0.2595, 0.9726, 0.009], ["Ga", 0.9957, 0.76, 0.0071], ["In", 0.2218, 0.5389, 0.9956], ["Ga", 0.5199, 0.2592, 1.0], ["In", 0.7161, 0.0282, 0.0003], ["Ga", 0.4712, 0.7545, 0.988], ["In", 0.7824, 0.4623, 0.9975], ["O", 0.1922, 0.0954, 0.9068], ["Ba", 0.7013, 0.7175, 0.6539], ["Ba", 0.9435, 0.8904, 0.4868], ["O", 0.7631, 0.2004, 0.4393], ["Al", 0.6817, 0.2182, 0.8435], ["Al", 0.3467, 0.7816, 0.8288], ["Ba", 0.9792, 0.5344, 0.9312], ["O", 0.3255, 0.3208, 0.8018], ["Al", 0.8709, 0.9169, 0.939], ["Ba", 0.9691, 0.2766, 0.4715], ["O", 0.7476, 0.5042, 0.6468], ["O", 0.6997, 0.0734, 0.861], ["O", 0.9636, 0.8674, 0.8003], ["O", 0.9081, 0.346, 0.9808], ["O", 0.438, 0.7118, 0.5836], ["O", 0.4377, 0.7507, 0.6583], ["O", 0.5391, 0.2209, 0.8253], ["O", 0.6804, 0.796, 0.7175], ["O", 0.0748, 0.1664, 0.9698], ["Ba", 0.0422, 0.8363, 0.8668], ["O", 0.7693, 0.5006, 0.9449], ["O", 0.0511, 0.5768, 0.4348], ["Ba", 0.5834, 0.4288, 0.685], ["Al", 0.6547, 0.9356, 0.7322], ["O", 0.1735, 0.3398, 0.461], ["Ba", 0.9101, 0.424, 0.8391], ["Al", 0.4525, 0.8191, 0.6165], ["Ba", 0.5536, 0.7302, 0.4471], ["O", 0.4448, 0.7582, 0.7943], ["Al", 0.8169, 0.8427, 0.7963], ["Ba", 0.5309, 0.9729, 0.8094], ["O", 0.7144, 0.0235, 0.5666], ["Ba", 0.2549, 0.288, 0.9415], ["O", 0.8706, 0.634, 0.7119], ["O", 0.1213, 0.6908, 0.9828], ["O", 0.744, 0.8375, 0.8395], ["O", 0.4927, 0.2782, 0.5101], ["O", 0.1991, 0.8094, 0.7196], ["O", 0.7654, 0.0105, 0.4879], ["Ba", 0.1065, 0.5987, 0.543], ["O", 0.5182, 0.1169, 0.5997], ["Ba", 0.581, 0.4718, 0.9162], ["O", 0.514, 0.7123, 0.9427], ["Ba", 0.0675, 0.6394, 0.782], ["O", 0.3335, 0.829, 0.9784], ["O", 0.7642, 0.399, 0.5721], ["O", 0.5758, 0.52, 0.434], ["O", 0.9386, 0.7881, 0.551], ["O", 0.7704, 0.7609, 0.4501], ["O", 0.6317, 0.5764, 0.7368], ["O", 0.0899, 0.6997, 0.6042], ["Ba", 0.5819, 0.0866, 0.5199], ["O", 0.5709, 0.9006, 0.8914], ["Ba", 0.539, 0.4435, 0.5522], ["Al", 0.673, 0.1565, 0.6792], ["O", 0.8816, 0.5813, 0.5853], ["O", 0.2098, 0.7222, 0.8245], ["Ba", 0.8652, 0.1835, 0.5819], ["Al", 0.7093, 0.9353, 0.8764], ["O", 0.0082, 0.3429, 0.8904], ["O", 0.7262, 0.1053, 0.6368], ["O", 0.0254, 0.1659, 0.7066], ["O", 0.5895, 0.885, 0.6131], ["O", 0.5266, 0.1974, 0.6724], ["O", 0.3216, 0.93, 0.8331], ["Ba", 0.3338, 0.919, 0.493], ["Al", 0.1459, 0.2008, 0.7326], ["O", 0.2386, 0.2962, 0.7091], ["O", 0.4607, 0.3175, 0.959], ["Al", 0.7431, 0.0512, 0.4434], ["O", 0.7638, 0.0144, 0.9473], ["O", 0.0645, 0.12, 0.421], ["O", 0.7183, 0.0392, 0.7051], ["Al", 0.4281, 0.3207, 0.8388], ["Al", 0.1498, 0.0573, 0.4549], ["O", 0.1961, 0.7658, 0.9112], ["O", 0.1244, 0.457, 0.8219], ["O", 0.3495, 0.9297, 0.6143], ["Ba", 0.3376, 0.9544, 0.6888], ["O", 0.209, 0.4957, 0.9428], ["Ba", 0.1679, 0.9241, 0.7753], ["Al", 0.7839, 0.7255, 0.8727], ["Ba", 0.5379, 0.2791, 0.4455], ["Ba", 0.1355, 0.9161, 0.5771], ["Ba", 0.422, 0.2069, 0.7454], ["O", 0.2056, 0.4909, 0.7522], ["O", 0.1603, 0.907, 0.448], ["Ba", 0.8121, 0.5539, 0.4594], ["O", 0.2436, 0.7702, 0.5332], ["O", 0.4035, 0.8856, 0.4218], ["Al", 0.376, 0.0614, 0.5937], ["O", 0.3728, 0.5005, 0.6949], ["O", 0.3224, 0.1693, 0.6227], ["Ba", 0.9002, 0.4161, 0.6938], ["Al", 0.9438, 0.7221, 0.5941], ["Ba", 0.9155, 0.9977, 0.6647], ["O", 0.1077, 0.2684, 0.7739], ["O", 0.852, 0.9721, 0.4163], ["Ba", 0.247, 0.532, 0.455], ["Ba", 0.3355, 0.9353, 0.9009], ["O", 0.5114, 0.9774, 0.7392], ["O", 0.9764, 0.9993, 0.9178], ["Al", 0.8236, 0.5087, 0.5448], ["O", 0.6504, 0.6659, 0.8803], ["O", 0.3739, 0.3948, 0.4164], ["Ba", 0.5485, 0.1541, 0.9153], ["O", 0.3322, 0.5493, 0.536], ["Al", 0.0957, 0.0527, 0.9396], ["O", 0.1607, 0.9386, 0.9623], ["Al", 0.3734, 0.6947, 0.5402], ["Ba", 0.2679, 0.5581, 0.8738], ["Ba", 0.4283, 0.6909, 0.7275], ["Ba", 0.2759, 0.2397, 0.5159], ["O", 0.8923, 0.3991, 0.4147], ["O", 0.9323, 0.3586, 0.626], ["O", 0.0875, 0.0768, 0.4975], ["O", 0.3426, 0.0557, 0.5483], ["Ba", 0.8593, 0.2224, 0.9238], ["O", 0.4181, 0.7326, 0.8692], ["Ba", 0.0582, 0.6932, 0.6772], ["Al", 0.2389, 0.4475, 0.7077], ["O", 0.2445, 0.0885, 0.7395], ["Al", 0.6396, 0.0261, 0.6067], ["O", 0.81, 0.8468, 0.9012], ["O", 0.4752, 0.7562, 0.5098], ["O", 0.4682, 0.3727, 0.6182], ["O", 0.0221, 0.079, 0.6139], ["Al", 0.7486, 0.6716, 0.7374], ["O", 0.8872, 0.7951, 0.6311], ["O", 0.6821, 0.2932, 0.8853], ["O", 0.9056, 0.6461, 0.8681], ["Al", 0.5388, 0.7529, 0.8974], ["O", 0.7904, 0.702, 0.782], ["O", 0.7903, 0.2572, 0.8143], ["O", 0.1379, 0.4909, 0.6753], ["O", 0.7353, 0.9481, 0.7733], ["Al", 0.4602, 0.2304, 0.6302], ["O", 0.3562, 0.2682, 0.8776], ["O", 0.5938, 0.0369, 0.4346], ["Al", 0.1966, 0.387, 0.7865], ["Ba", 0.331, 0.5608, 0.6301], ["O", 0.7155, 0.5865, 0.5247], ["O", 0.9159, 0.8218, 0.971], ["Ba", 0.6897, 0.7952, 0.5446], ["Ba", 0.5833, 0.6019, 0.8112], ["O", 0.7355, 0.2707, 0.7023], ["Al", 0.8306, 0.456, 0.6116], ["Ba", 0.1583, 0.2209, 0.8517], ["O", 0.929, 0.4644, 0.515], ["O", 0.2845, 0.1265, 0.4529], ["Ba", 0.1228, 0.2545, 0.6442], ["Al", 0.1978, 0.7914, 0.9567], ["O", 0.6244, 0.1631, 0.9806], ["Ba", 0.8416, 0.1532, 0.7574], ["O", 0.4691, 0.4612, 0.8484]]}, "structure_after_r2scan": {"lattice_angstrom": [[11.782, 0.0, 0.0], [0.0, 11.782, 0.0], [0.0, 0.0, 37.064]], "sites_fractional": [["Ga", 0.9839, 0.0304, 0.3897], ["In", 0.2466, 0.2502, 0.4141], ["Ga", 0.0093, 0.4941, 0.3964], ["In", 0.2503, 0.8268, 0.4028], ["Ga", 0.5025, 0.9831, 0.3994], ["In", 0.7874, 0.2881, 0.3889], ["Ga", 0.485, 0.4824, 0.3953], ["In", 0.8018, 0.8018, 0.3987], ["As", 0.1287, 0.3647, 0.3602], ["As", 0.3868, 0.1295, 0.3647], ["As", 0.1018, 0.888, 0.3558], ["As", 0.3732, 0.6411, 0.3647], ["As", 0.6128, 0.3755, 0.355], ["As", 0.8822, 0.1431, 0.3475], ["As", 0.6228, 0.8661, 0.3589], ["As", 0.8942, 0.6357, 0.3595], ["Ga", 0.0135, 0.2621, 0.3155], ["In", 0.2569, 0.0093, 0.3196], ["Ga", 0.0016, 0.7497, 0.3165], ["In", 0.2535, 0.5032, 0.3211], ["Ga", 0.497, 0.2437, 0.3187], ["In", 0.7449, 0.9972, 0.317], ["Ga", 0.4982, 0.7463, 0.3196], ["In", 0.7541, 0.5093, 0.319], ["As", 0.1151, 0.125, 0.2781], ["As", 0.385, 0.375, 0.2781], ["As", 0.1151, 0.625, 0.2781], ["As", 0.385, 0.875, 0.2781], ["As", 0.6151, 0.125, 0.2781], ["As", 0.885, 0.375, 0.2781], ["As", 0.6151, 0.625, 0.2781], ["As", 0.885, 0.875, 0.2781], ["Ga", 0.0, 0.0, 0.2384], ["In", 0.25, 0.25, 0.2384], ["Ga", 0.0, 0.5, 0.2384], ["In", 0.25, 0.75, 0.2384], ["Ga", 0.5, 0.0, 0.2384], ["In", 0.75, 0.25, 0.2384], ["Ga", 0.5, 0.5, 0.2384], ["In", 0.75, 0.75, 0.2384], ["As", 0.1151, 0.375, 0.1987], ["As", 0.385, 0.125, 0.1987], ["As", 0.1151, 0.875, 0.1987], ["As", 0.385, 0.625, 0.1987], ["As", 0.6151, 0.375, 0.1987], ["As", 0.885, 0.125, 0.1987], ["As", 0.6151, 0.875, 0.1987], ["As", 0.885, 0.625, 0.1987], ["Ga", 0.0, 0.25, 0.1589], ["In", 0.25, 0.0, 0.1589], ["Ga", 0.0, 0.75, 0.1589], ["In", 0.25, 0.5, 0.1589], ["Ga", 0.5, 0.25, 0.1589], ["In", 0.75, 0.0, 0.1589], ["Ga", 0.5, 0.75, 0.1589], ["In", 0.75, 0.5, 0.1589], ["As", 0.1151, 0.125, 0.1192], ["As", 0.385, 0.375, 0.1192], ["As", 0.1151, 0.625, 0.1192], ["As", 0.385, 0.875, 0.1192], ["As", 0.6151, 0.125, 0.1192], ["As", 0.885, 0.375, 0.1192], ["As", 0.6151, 0.625, 0.1192], ["As", 0.885, 0.875, 0.1192], ["Ga", 0.9959, 0.0036, 0.0829], ["In", 0.2531, 0.249, 0.0787], ["Ga", 0.9995, 0.5, 0.0793], ["In", 0.2538, 0.7445, 0.0794], ["Ga", 0.5005, 0.9946, 0.0779], ["In", 0.7494, 0.2509, 0.0797], ["Ga", 0.4984, 0.503, 0.0791], ["In", 0.7455, 0.7498, 0.0763], ["As", 0.1231, 0.3811, 0.0396], ["As", 0.3879, 0.1232, 0.0367], ["As", 0.103, 0.873, 0.0468], ["As", 0.3824, 0.6186, 0.0353], ["As", 0.6174, 0.3833, 0.0406], ["As", 0.8845, 0.119, 0.0422], ["As", 0.5989, 0.865, 0.0332], ["As", 0.8797, 0.614, 0.0377], ["Ga", 0.0028, 0.2471, 0.006], ["In", 0.2543, 0.9709, 0.0079], ["Ga", 0.9914, 0.7556, 0.0046], ["In", 0.2173, 0.5345, 0.9952], ["Ga", 0.5215, 0.2512, 0.0007], ["In", 0.7237, 0.0231, 0.0042], ["Ga", 0.4626, 0.7462, 0.988], ["In", 0.7759, 0.457, 0.9963], ["O", 0.185, 0.0903, 0.9064], ["Ba", 0.7039, 0.6852, 0.6558], ["Ba", 0.9441, 0.8865, 0.4904], ["O", 0.7613, 0.2014, 0.4366], ["Al", 0.6536, 0.1993, 0.8429], ["Al", 0.3348, 0.7608, 0.8289], ["Ba", 0.9744, 0.5238, 0.931], ["O", 0.3047, 0.3261, 0.7996], ["Al", 0.8602, 0.9097, 0.9374], ["Ba", 0.9705, 0.2602, 0.4713], ["O", 0.7697, 0.4759, 0.6489], ["O", 0.6689, 0.0504, 0.8561], ["O", 0.9553, 0.8571, 0.8015], ["O", 0.9118, 0.349, 0.9829], ["O", 0.4553, 0.6839, 0.5825], ["O", 0.4522, 0.705, 0.6575], ["O", 0.5099, 0.2125, 0.8247], ["O", 0.7428, 0.7792, 0.7152], ["O", 0.0689, 0.1616, 0.9697], ["Ba", 0.0363, 0.8191, 0.8665], ["O", 0.7595, 0.4692, 0.9424], ["O", 0.062, 0.5701, 0.4352], ["Ba", 0.6022, 0.404, 0.6863], ["Al", 0.6717, 0.9008, 0.7309], ["O", 0.1787, 0.3264, 0.4616], ["Ba", 0.8746, 0.4124, 0.8406], ["Al", 0.462, 0.7852, 0.6178], ["Ba", 0.558, 0.7213, 0.4472], ["O", 0.4319, 0.7416, 0.7937], ["Al", 0.8113, 0.8208, 0.7974], ["Ba", 0.5066, 0.957, 0.8], ["O", 0.7199, 0.9876, 0.5678], ["Ba", 0.2533, 0.2781, 0.9411], ["O", 0.9028, 0.5916, 0.7203], ["O", 0.1209, 0.687, 0.9829], ["O", 0.7285, 0.8093, 0.8385], ["O", 0.4996, 0.2555, 0.5111], ["O", 0.2118, 0.7904, 0.7161], ["O", 0.7856, 0.0303, 0.4877], ["Ba", 0.1149, 0.5779, 0.5424], ["O", 0.5275, 0.0872, 0.6016], ["Ba", 0.5656, 0.4462, 0.9136], ["O", 0.5014, 0.6946, 0.9438], ["Ba", 0.0405, 0.6201, 0.7814], ["O", 0.3302, 0.8283, 0.9778], ["O", 0.777, 0.3684, 0.5735], ["O", 0.5772, 0.5127, 0.4341], ["O", 0.9465, 0.7601, 0.5514], ["O", 0.7746, 0.7563, 0.4514], ["O", 0.6473, 0.5679, 0.7322], ["O", 0.0985, 0.6747, 0.6039], ["Ba", 0.5945, 0.0655, 0.5208], ["O", 0.5592, 0.8806, 0.8927], ["Ba", 0.5478, 0.4177, 0.5535], ["Al", 0.6858, 0.132, 0.681], ["O", 0.8946, 0.5503, 0.5857], ["O", 0.1989, 0.6999, 0.8245], ["Ba", 0.8727, 0.1503, 0.5843], ["Al", 0.6894, 0.9145, 0.8717], ["O", 0.9852, 0.3373, 0.891], ["O", 0.7344, 0.0743, 0.6386], ["O", 0.0394, 0.1027, 0.7108], ["O", 0.5979, 0.8546, 0.6161], ["O", 0.5393, 0.172, 0.6749], ["O", 0.3078, 0.9095, 0.8314], ["Ba", 0.3366, 0.9042, 0.4951], ["Al", 0.1498, 0.1642, 0.7358], ["O", 0.2228, 0.2693, 0.7101], ["O", 0.4621, 0.2896, 0.9575], ["Al", 0.751, 0.0526, 0.4428], ["O", 0.753, 0.003, 0.9498], ["O", 0.0754, 0.1119, 0.4201], ["O", 0.7269, 0.019, 0.7084], ["Al", 0.4067, 0.3205, 0.8371], ["Al", 0.1569, 0.0456, 0.4543], ["O", 0.1918, 0.7603, 0.9109], ["O", 0.0853, 0.4342, 0.8183], ["O", 0.3609, 0.8971, 0.6154], ["Ba", 0.3546, 0.9468, 0.6898], ["O", 0.204, 0.4868, 0.9429], ["Ba", 0.1633, 0.9004, 0.7721], ["Al", 0.7738, 0.7109, 0.8752], ["Ba", 0.5397, 0.267, 0.446], ["Ba", 0.1458, 0.8852, 0.581], ["Ba", 0.4156, 0.2348, 0.7464], ["O", 0.1697, 0.4663, 0.7478], ["O", 0.1661, 0.8952, 0.4483], ["Ba", 0.82, 0.5468, 0.4615], ["O", 0.2551, 0.748, 0.5336], ["O", 0.4084, 0.877, 0.422], ["Al", 0.3847, 0.0319, 0.596], ["O", 0.3835, 0.4496, 0.7051], ["O", 0.3351, 0.1344, 0.628], ["Ba", 0.9216, 0.3856, 0.6957], ["Al", 0.9512, 0.6936, 0.5945], ["Ba", 0.9162, 0.9576, 0.6682], ["O", 0.0949, 0.2366, 0.7742], ["O", 0.8569, 0.9692, 0.4164], ["Ba", 0.2563, 0.5184, 0.4568], ["Ba", 0.3276, 0.9291, 0.8974], ["O", 0.5233, 0.9073, 0.7324], ["O", 0.9652, 0.997, 0.9179], ["Al", 0.8324, 0.4795, 0.5459], ["O", 0.6418, 0.6484, 0.8829], ["O", 0.377, 0.3852, 0.4159], ["Ba", 0.565, 0.112, 0.923], ["O", 0.3457, 0.5285, 0.5329], ["Al", 0.0872, 0.0476, 0.9389], ["O", 0.1535, 0.9342, 0.9618], ["Al", 0.3856, 0.6732, 0.5397], ["Ba", 0.2579, 0.5379, 0.8722], ["Ba", 0.4178, 0.6687, 0.7269], ["Ba", 0.2805, 0.2194, 0.5163], ["O", 0.8958, 0.3982, 0.4148], ["O", 0.9474, 0.3251, 0.6266], ["O", 0.0936, 0.0677, 0.4966], ["O", 0.3433, 0.0349, 0.5513], ["Ba", 0.8477, 0.2237, 0.9283], ["O", 0.4091, 0.7141, 0.869], ["Ba", 0.073, 0.6649, 0.6764], ["Al", 0.2372, 0.4191, 0.7078], ["O", 0.2673, 0.0728, 0.7456], ["Al", 0.6479, 0.995, 0.6085], ["O", 0.7971, 0.8427, 0.8992], ["O", 0.4858, 0.7443, 0.5105], ["O", 0.4785, 0.3422, 0.6201], ["O", 0.0289, 0.0434, 0.616], ["Al", 0.7735, 0.6462, 0.7377], ["O", 0.8927, 0.7596, 0.6322], ["O", 0.6643, 0.2644, 0.8862], ["O", 0.8971, 0.6343, 0.8712], ["Al", 0.5264, 0.7335, 0.8984], ["O", 0.8, 0.6771, 0.7837], ["O", 0.7621, 0.2412, 0.8135], ["O", 0.1665, 0.4695, 0.6695], ["O", 0.7274, 0.9229, 0.775], ["Al", 0.4721, 0.2002, 0.6327], ["O", 0.3174, 0.2994, 0.875], ["O", 0.6021, 0.0261, 0.4361], ["Al", 0.1662, 0.3691, 0.7843], ["Ba", 0.3462, 0.5221, 0.6317], ["O", 0.7201, 0.5554, 0.5271], ["O", 0.9135, 0.8069, 0.9663], ["Ba", 0.684, 0.759, 0.5508], ["Ba", 0.5814, 0.5984, 0.8109], ["O", 0.7521, 0.2469, 0.7027], ["Al", 0.8472, 0.425, 0.6127], ["Ba", 0.1304, 0.2186, 0.8522], ["O", 0.9362, 0.4435, 0.5146], ["O", 0.2922, 0.1138, 0.4529], ["Ba", 0.1299, 0.2112, 0.6459], ["Al", 0.1944, 0.7882, 0.9561], ["O", 0.6424, 0.1667, 0.9856], ["Ba", 0.8447, 0.1243, 0.7614], ["O", 0.4694, 0.4531, 0.8453]]}, "definitions": "The barrier for holes is the channel's valence edge less the insulator's, and that for electrons is the insulator's conduction edge less the channel's. By our own rule, the glass's valence edge passes over one filled level for every 20 anions, which in oxides usually puts it 0.2 to 0.7 eV under the highest, and with nitrogen can put it further. Its conduction edge passes over up to as many empty levels that are spread over fewer than ten atoms.", "run_times": ["r²SCAN and HSE06 on the channel's crystal in our DFT code (8 atoms): 279 s on 16 vCPUs (AMD EPYC).", "melt, quench and vibrations of the glass with PET-MAD, 6 runs (99 atoms): 1,309 to 2,111 s each on 4 vCPUs (AMD EPYC).", "r²SCAN relaxation of the glass in our DFT code, 6 runs (99 atoms): 98 to 584 s each on 16 vCPUs (AMD EPYC).", "levels of the glass in our DFT code, once with HSE06 and twice with dielectric-dependent PBE0, 6 runs (99 atoms): 202 to 371 s each on 16 vCPUs (AMD EPYC).", "melt and quench of the insulator on the channel with PET-MAD, 10 runs (243 atoms): 943 to 1,547 s each on 16 vCPUs (AMD EPYC).", "r²SCAN relaxation of the stack in our DFT code, 10 runs (243 atoms): 413 to 947 s each on 16 vCPUs (AMD EPYC, Intel Xeon)."]}